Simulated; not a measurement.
{"formula": "Cu3PS4", "space_group": "I-42m", "property": "Bader charges", "method": {"name": "r²SCAN, with Bader's analysis of the density", "program": "our DFT code", "known_error": "In our tests on over 100 crystals, our DFT code's and VASP's mean charges of an element differed by 0.01 e in the median, and by about 0.3 e at most, in perchlorates, where our DFT code's match a calculation with all the electrons."}, "notes": ["A Bader charge is not an oxidation state: in a salt it's usually smaller, and in an alloy it also counts how the atoms share the space.", "Our own script averages the atoms' charges, and gives any maximum of the density on a bond between two like atoms of a non-metal or metalloid to those atoms.", "The remaining notes are on the crystal's structure and ground state.", "r²SCAN puts Cu's and Ag's filled d levels too high, so such a compound's gap is typically 0.6 to 1.1 eV too narrow, and can close."], "structure": {"cell": {"a": 5.188, "c": 10.201}, "sites": [["Cu", "2a", 0, 0, 0], ["Cu", "4d", 0, 0.5, 0.25], ["P", "2b", 0, 0, 0.5], ["S", "8i", 0.232, 0.232, 0.3805]], "relaxed_in": "r²SCAN", "starting_structure": "a calculated one from the Open Quantum Materials Database"}, "values": {"mean_charges_e": {"Cu": 0.56, "P": 1.22, "S": -0.72}, "mean_basin_volumes_Å3": {"Cu": 13.3, "P": 11.7, "S": 21.4}}, "ground_state": {"method": "r²SCAN", "program": "our DFT code", "energy_above_hull_meV_per_atom": 6, "magnetic_order": "none"}, "notes_on_the_results": {"notes": ["The remaining notes are on the crystal's structure and ground state.", "The crystal lies 6 meV per atom above another structure of this formula, a measured one (COD 8104123) in space group Pmn2_1."]}, "run_times": {"this_property": ["Our DFT code, r²SCAN single point with Bader charges (8 atoms, 245 k-points): 11 s on 4 vCPUs (AMD EPYC)."]}}